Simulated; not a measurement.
{"formula": "La5Bi3", "space_group": "P6_3/mcm", "property": "orbital make-up of the electronic states", "method": {"name": "r²SCAN+rVV10, with Löwdin's projections of the states", "program": "our DFT code", "known_error": "In our tests on 61 crystals, our DFT code and VASP agreed within 0.05 eV on a centre and 1 point on a share nine times in ten, but another choice of orbitals often changes a share by 10 to 60% of itself, and typically moves a centre by 0.1 eV, or by 0.3 for an early metal's d and 0.7 for a metal's p."}, "notes": ["Our DFT code projects the states on free atoms' orbitals, made orthogonal by Löwdin's method, and our own script averages over energy, so counts and shares are approximate.", "A shell's centre is the mean energy of the middle 80% of its filled states, over all its element's atoms, and its marks are the means around their 10% and 90% points. Its count includes its share of the bonds, so a formally empty shell has one too.", "Energies are from the Fermi level, and states are counted down to −12 eV, or −17 for La 5d, Bi 6s and Bi 6p. A shell may have gaps between its marks, so its centre is a mean and needn't be a level. Weight in a distant band can pull a mark far out, and the centre too.", "Densities of states are of both spins, and are converged to about 5%, except beside narrow peaks and in dips. Those at the Fermi level are averaged over about 0.1 eV, so beside a steep edge they take in its tail.", "The rest of the states lies in shells that aren't named, such as most elements' outer s, or in no orbital, as between the atoms. Most metals' empty p shells aren't projected on, so their neighbours' counts and shares take in part of that weight.", "The d shell of La is wide enough to take in part of the neighbours' states, so its weight in the filled states and at the Fermi level can be too high.", "The f shell of La is empty in the free atom, so its count is mixed in from other states, and its weight in the filled states and at the Fermi level depends much on the projection.", "These states are calculated without spin–orbit coupling, which would split Bi 6p."], "caution": "The crystal's structure or ground state is in some doubt; see the notes after the results.", "structure": {"cell": {"a": 9.688, "c": 6.7}, "sites": [["La", "4d", "1/3", "2/3", 0], ["La", "6g", 0.2522, 0, 0.25], ["Bi", "6g", 0.6156, 0, 0.25]], "relaxed_in": "r²SCAN+rVV10", "starting_structure": "a calculated one from the Materials Project"}, "values": {"filled_shells": {"La 5d": {"electrons_per_atom": 2.2, "centre_eV": -1.6, "lower_mark_eV": null, "upper_mark_eV": -0.2}, "La 4f": {"electrons_per_atom": 0.1, "centre_eV": -1.53, "lower_mark_eV": -3.8, "upper_mark_eV": -0.2}, "Bi 6s": {"electrons_per_atom": 1.6, "centre_eV": -10.9, "lower_mark_eV": -11.2, "upper_mark_eV": -10.6}, "Bi 6p": {"electrons_per_atom": 3.5, "centre_eV": -2.52, "lower_mark_eV": -3.5, "upper_mark_eV": -1.6}}, "states_at_the_fermi_level_per_eV_per_atom": 0.72, "mean_states_per_eV_per_atom_in_ranges_from_the_fermi_level": {"−1.5 to 0 eV": 0.55, "−0.3 to 0 eV": 0.87, "0 to 0.3 eV": 0.75, "0 to 1.5 eV": 1.27}, "shares_at_the_fermi_level_percent": {"La 5d": 83, "La 4f": 7, "Bi 6p": 4, "the rest": 6}, "states_at_the_fermi_level_per_eV_per_atom_of_its_element": {"La 5d": 0.97, "La 4f": 0.082, "Bi 6s": 0.005, "Bi 6p": 0.069}}, "ground_state": {"method": "r²SCAN+rVV10", "program": "our DFT code", "energy_above_hull_meV_per_atom": 12, "magnetic_order": "ferromagnetic", "kind_of_order_is_decided_in_this_method": false}, "notes_on_the_results": {"notes": ["Part of La 5d lies far down, among the s bands, which pull its lower mark down to −5.4 eV, so that isn't given as a value.", "Within 1.5 eV of the Fermi level the density of states, per eV and atom and averaged over about 0.1 eV, is highest (3.72) at the upper end of that range. Within 1.5 eV of the Fermi level it is lowest (0.055) at −1.20 eV.", "The remaining notes are on the crystal's structure and ground state.", "Learned potentials relaxed some other structures of this formula and put them higher, and DFT didn't calculate them, so one may still be lower.", "The magnetic order is undecided, since the lowest states are too close to rank with confidence. DFT often gives a metal weak moments that the real one lacks, so this one's may not be real."]}, "run_times": {"this_property": ["Our DFT code, r²SCAN+rVV10 single point with density of states (16 atoms, 150 k-points, 640-point k-mesh for the density of states, spin-polarised): 1.7 min on 16 vCPUs (AMD EPYC).", "Our DFT code, r²SCAN+rVV10 single point with density of states (16 atoms, 392 k-points, 640-point k-mesh for the density of states, spin-polarised): 4.6 min on 32 vCPUs (AMD EPYC).", "Our DFT code, r²SCAN+rVV10 single point with density of states, with its SCF unconverged (16 atoms, 392 k-points, 640-point k-mesh for the density of states, spin-polarised): 11 min on 16 vCPUs (AMD EPYC).", "Together these used 5.8 vCPU-hours."]}}